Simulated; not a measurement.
{"film": "amorphous In–Ga oxide (In:Ga = 1:2)", "defect": "an oxygen vacancy", "method": "Plane-wave PAW DFT in VASP 6.6.1, with the potentials In_d, Ga_d_GW, Zn, O and H, at 450 eV, in a periodic amorphous cell of about 72 metal atoms, made self-consistent at the one k-point (¼, ¼, ¼). Each run begins with a rough one in PBEsol, which in a charged cell gives a BRMIX warning, as it starts from neutral atoms. Every run is a single point at a structure that r²SCAN relaxed in our DFT code, in a cell that a learned potential had quenched. A defect's structure is a minimum from a search about one site. It needn't be the lowest there, nor its charge the stable one. The cell has one defect for about 100 O, and a uniform background cancels any charge. Its O are matched to the perfect film's by the least movement, which also names any vacant site, and a distance from the defect is from the nearest of that site and its H. r²SCAN and LAK are meta-GGAs, and HSE06 is a screened hybrid. A shift is a core electron's binding energy, as XPS sees it, less its element's mean in the perfect cell. An initial-state shift has no hole, and is that of the depth of r²SCAN's 1s level, for the metals too. A shift with the hole comes from the cost in total energy of taking an electron from one atom's O 1s, In 3d, Ga 2p or Zn 2p shell and out of the cell, while the valence electrons relax, without spin, and the atoms and the other core electrons are held. That cost less the 1s level's depth is set against its mean over eight O, or two atoms of that metal, drawn at random from the perfect cell, and the difference is added to the initial-state shift. A defect's cell is aligned with the perfect one on the levels of the half of the atoms that lie furthest from the defect. The atoms described are any hydroxyl's O, the nearest metal to any H on metal and, where electrons are trapped, the nearby metal or pair of metals whose spheres gain most s electrons in r²SCAN. Beside an H, those must also match the metals that hold the electrons in our DFT code. If that leaves no O or no metal, the most changed one is added, which is that within 4 Å whose 1s level the defect moves most, up or down. In, Ga and Zn count as bonded to O within 2.65, 2.35 and 2.5 Å, and to H within 2.45, 2.2 and 2.25, and H to O within 1.3.", "film's_making": "The film is modelled by 8 cubic, periodic and stoichiometric cells of 180 atoms, with no surface and no hydrogen of their own. A learned potential cooled each from a melt, at 10 K/ps from 1,900 to 700 K, at no pressure. r²SCAN relaxed the cells to zero pressure, though a cube keeps a shear stress of about 1 GPa, and aged them: it put a vacancy (neutral, and +2) or a proton at each O, or a hydride beside each metal atom, relaxed, undid that and relaxed again, and kept any form that was over 0.04 eV lower with no O–O or metal–metal bond. A wider search can still find lower ones. A sputtered or ALD film isn't made so, and its structure may differ.", "known_errors": "An initial-state shift can have the wrong sign beside a defect: in our first 450 or so defects, r²SCAN's hole added 0.4 to 1.0 eV at a hydroxyl, and took 0.3 to 1.0 eV from a metal with trapped electrons, 0.2 ± 0.1 from a hydride's metal and 0.1 ± 0.2 from an O beside a vacancy. Beside a charged defect that was alone, with no free carriers, the shifts would be roughly 0.2 eV higher for each positive charge and lower for each negative one, which can be 100% of them, and that isn't added. The few drawn atoms leave the zero of the shifts with a hole unsure by about 0.04 eV, or 8% of a shift of 0.5 eV. In five defects' cells, a cutoff of 600 eV or four k-points moved r²SCAN's shifts by at most 0.01 eV, or 2% of their mean size. Between gases, such shifts were within about 5% of those of PySCF with all electrons, though each metal had only two or three gases. No larger cell was tried, and no second code has repeated a film.", "lab_check": "Against hydroxyls' measured O 1s shifts in eight crystalline hydroxides and oxyhydroxides, r²SCAN's were 14% (0.16 eV) off on average, mostly too small, which passes our bar of 25%. LAK's and HSE06's were 12% off. In amorphous InGaZnO₄, ZnGa₂O₄ and ZnAl₂O₄, seven separations of O 1s from a metal's line, less the same in that metal's own oxide, were 92% (0.23 eV) off in r²SCAN, which misses that bar, though the sources themselves scatter by 0.1 to 0.3 eV. The shifts of metal–metal bonds in GaSe and InSe had the right sign and were 33% too small, but are too few for a test. No shift at a vacancy or a hydride was checked.", "series": "XPS shifts: oxygen vacancies in amorphous In–Ga oxide (In:Ga = 1:2)", "cell": {"name": "cell 6, site 135", "atoms_with_no_defect": "In24 Ga48 O108", "side_Å": 13.07, "film's_density_g/cm³": 5.82}, "charge": "+2", "metals_about_the_vacant_site_in_the_perfect_film": "In2Ga2", "atoms_within_4_Å_of_the_defect_or_described_below,_by_their_numbers_in_this_cell,_xyz_in_Å": "the vacant site: 0.00 0.00 0.00; O 125: 1.56 -1.08 0.85; O 144: -0.78 1.07 1.80; Ga 41: 0.45 -2.28 0.10; In 17: 1.30 0.75 1.85; Ga 40: -1.86 1.47 0.37; In 16: 1.12 -0.15 -2.16; O 154: -0.03 -1.83 -1.62; O 178: -2.42 -0.05 -0.51; O 177: 1.86 1.91 0.07; O 126: -0.98 2.65 -0.73; O 109: -0.83 0.41 -2.94; O 166: -1.07 -2.75 1.08; Ga 65: -2.22 -0.59 -2.30; O 142: 3.05 -1.02 -1.57; In 6: -3.09 -1.88 0.24; O 81: 1.74 1.67 -2.80; In 7: 0.84 3.70 -0.13; O 146: 0.72 -0.04 3.77; In 12: 3.69 -1.23 0.36; O 171: -2.61 -2.35 -1.80; O 176: 3.56 0.55 1.62", "atoms": [{"line": "O 1s of atom 154", "is": "the most changed O within 4 Å", "neighbours_(and_how_many_O_each_metal_has)": "Ga at 1.84 Å (4 O), Ga at 1.90 Å (4 O), In at 2.11 Å (5 O)", "from_the_defect_Å": 2.45, "in_the_perfect_film": "Ga at 1.84 Å (5 O), Ga at 1.85 Å (5 O), In at 2.17 Å (6 O)", "moved_from_there_Å": 0.19, "initial-state_shift_in_r²SCAN_eV": 0.39, "of_which_the_change_from_the_perfect_film_eV": 0.85, "shift_with_the_hole_eV": {"r²SCAN": 0.31, "LAK": 0.3, "HSE06": 0.34}}, {"line": "In 3d of atom 16", "is": "the most changed metal within 4 Å", "neighbours": "O at 2.03, 2.11, 2.13, 2.18 and 2.19 Å; nearest metal Ga at 3.18 Å", "from_the_defect_Å": 2.44, "in_the_perfect_film": "O at 2.05, 2.15, 2.17, 2.17, 2.29 and 2.30 Å; nearest metal Ga at 2.89 Å", "moved_from_there_Å": 0.31, "initial-state_shift_in_r²SCAN_eV": 0.12, "of_which_the_change_from_the_perfect_film_eV": 0.45, "shift_with_the_hole_eV": {"r²SCAN": 0.1, "LAK": 0.09, "HSE06": 0.13}}], "other_atoms_within_4_Å": {"columns": "the atom (and its neighbours), its distance from the defect in Å, its initial-state shift in r²SCAN, and the change in that from the perfect film, in eV", "rows": ["O 125 (In2Ga, was In3Ga) 2.07 0.09 0.23", "O 144 (In2Ga, was In2Ga2) 2.24 -0.01 0.28", "Ga 41 (4 O, was 5 O) 2.32 -0.12 0.01", "In 17 (6 O, was 7 O) 2.38 -0.12 -0.01", "Ga 40 (4 O, was 5 O) 2.40 -0.17 0.05", "O 178 (InGa2) 2.47 0.27 0.32", "O 177 (In2Ga) 2.67 0.08 0.36", "O 126 (InGa2) 2.92 0.05 0.29", "O 109 (In2Ga) 3.08 -0.54 0.07", "O 166 (In2Ga2) 3.14 0.64 0.00", "Ga 65 (4 O) 3.25 0.00 0.09", "O 142 (In3) 3.58 -0.08 0.03", "In 6 (6 O) 3.63 0.24 0.05", "O 81 (InGa2) 3.69 0.21 0.12", "In 7 (5 O) 3.80 -0.07 0.19", "O 146 (In2Ga) 3.83 -0.10 0.25", "In 12 (5 O) 3.91 0.66 0.03", "O 171 (InGa2) 3.94 -0.04 0.07", "O 176 (In2Ga2) 3.95 0.71 0.07"]}, "initial-state_shifts_in_r²SCAN_of_the_cell's_107_O": {"mean_change_from_the_perfect_film_of_the_13_within_4_Å_eV": 0.23, "greatest_eV": {"here": 0.94, "at_the_same_sites_in_the_perfect_film": 0.96}, "number_over_+0.8_eV": {"here": 2, "at_the_same_sites_in_the_perfect_film": 2}}, "rough_addition_to_the_shifts_beside_the_defect_if_it_were_alone,_with_no_background_or_free_carriers,_as_a_point_charge_in_the_film's_calculated_static_permittivity_eV": 0.4, "mean_seconds_for_one_hole_on_16_vCPUs,_with_the_last_two_starting_from_r²SCAN's_orbitals": {"the start in PBEsol": 321, "r²SCAN": 564, "LAK": 689, "HSE06": 3306}, "run_times": ["r²SCAN ground state, with core levels and field gradients, in VASP, 2 runs (179 to 180 atoms): 623 to 742 s each on 16 vCPUs (AMD EPYC, Intel Xeon).", "single points with a core hole in r²SCAN, then LAK, then HSE06, in VASP, 2 runs (179 atoms): 4,437 to 5,324 s each on 16 vCPUs (AMD EPYC).", "LAK ground state, with core levels and field gradients, in VASP (179 atoms): 716 s on 16 vCPUs (AMD EPYC).", "HSE06 ground state, with core levels and field gradients, in VASP (179 atoms): 2,850 s on 16 vCPUs (Intel Xeon)."]}